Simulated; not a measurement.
{"material": "amorphous SiO₂/largely crystalline HfO₂ with an oxide layer of 50% Sm and 50% Te", "family": "dipole layers between amorphous silica and largely crystalline hafnia", "design": {"dopant": "Sm", "codopant": "Te", "share": 50}, "added_cations_1e14_per_cm2": {"Sm": 3.63, "Te": 3.63}, "method": "Learned potentials made this structure. NEP89 quenched the two films, and PET-MAD relaxed them, and then, with every mass set to 25 u, melted the middle of the stack at 5000 K, held it at 3200 K for 4.5 ps, cooled it to 1400 K in 9 ps and then to 100 K, and relaxed it. r²SCAN in our DFT code at 500 eV (PAW, Γ point, dipole correction) then relaxed it for up to 12 steps, towards 0.12 eV/Å. Atoms tagged 0 stayed where the potentials put them, and those tagged 2 moved as one body. The undoped stacks' and crystalline oxides' values were calculated beforehand in our DFT code, with the same PAW files. A threshold shift is the vacuum step of a blank, which is the same stack with a layer of HfO₂, less this stack's. The learned potential is poor for open 4f shells, so it melted Y in place of Sm, and only the DFT relaxation tells the two apart. There Sm is trivalent, with its 4f electrons held in the core, so their levels are left out of the gap.", "check_against_measurements": "This method missed its check: for six elements, differences between mean shifts were 0.32 V off, where 0.25 was allowed and predicting no change gives 0.44. That supports a large change's direction, and not its size. The other quantities are unchecked. No measured shift was compared for Sm. No measured shift was compared for Te.", "limits": "There is no silicon channel, gate metal or fixed charge, and the layer was put at the interface by hand. The potentials have no explicit long-range electrostatics. PET-MAD's energies favour large dipoles more than r²SCAN's do, so it probably exaggerates differences between layers. The slab's free faces can set its gap. The melt's height is fixed by an assumed volume for each oxide, which the added thickness mostly repeats.", "note": "This is one small glass. Its step scatters from glass to glass by 0.6 to 1.2 V, depending on the layer, so only the mean of many is a prediction. A state's shares are as our DFT code divides it among the atoms, and another division would give other shares.", "caution": "Some of these results are doubtful; see the notes after them.", "zero_of_the_shifts": "The blank only adds HfO₂ to HfO₂, which should shift nothing, yet its vacuum step lies 0.26 ± 0.05 V from that of the stack with no layer, for an unknown cause. So the zero of these shifts is unsure by about that much, and those from the blank were mostly more negative than the measured ones.", "threshold_shift_of_all_cells_V": {"mean": -0.492, "standard_error": 0.078, "cells": 128, "mean_from_the_stack_with_no_layer": -0.228}, "r2SCAN": {"vacuum_step_hafnia_less_silica_eV": -0.836, "slab_gap_eV": 3.627, "highest_filled_state_shares": {"O": 0.95, "Si": 0.0, "Hf": 0.05, "Te": 0.0, "Sm": 0.0}, "lowest_empty_state_shares": {"O": 0.48, "Si": 0.01, "Hf": 0.01, "Te": 0.47, "Sm": 0.03}, "threshold_shift_V": 0.062, "largest_force_left_eV_per_angstrom": 0.301, "dopants": {"Sm": {"effective_coordination_number": 6.13, "oxygen_bond_angstrom": 2.371, "share_of_its_oxygens_on_Si": 0.26, "share_of_its_oxygens_on_Hf": 0.65}, "Te": {"effective_coordination_number": 3.14, "oxygen_bond_angstrom": 1.916, "share_of_its_oxygens_on_Si": 0.0, "share_of_its_oxygens_on_Hf": 0.55}}, "Si_O_Si_bridges": 44, "oxygens_on_one_Si": 8, "O_O_bonds": 0}, "structure_from_the_learned_potentials": {"cell_angstrom": [10.5, 10.5, 30.0], "elements": "O O O O O O Si O O O O Si O Si O O O O O O Si Si O O O Si O O Si Si O O Si O O O Si Si O O O Si O Si O Si O O O O O Si Si Si O O Si Si O Si O Si O Si O O O Si O O O Si O O O Hf O O O Hf Hf Hf O O O Hf Hf O O O O O O O O O O O Hf O O Hf O Hf O Hf O O Hf Hf O O Hf O O Hf Hf Hf O O O O O Hf Hf Hf O O O O O O Hf O O O Hf Hf O O Hf Hf O O O Te O Te O Sm Sm O O Sm O O O O O Te O O O Sm O Te", "tags": "1000110101101101010001000110101111010011010010111001100011011011001000101211222212112122121222211111122121122121211221122221211112122112111222121111111111111111111111", "positions_angstrom": [[0.171, 5.391, 12.898], [0.661, 9.747, 8.251], [6.392, 0.08, 5.987], [7.056, 6.276, 7.876], [9.229, 1.268, 11.885], [6.552, 4.475, 9.726], [3.548, 4.322, 8.498], [1.093, 0.777, 12.99], [1.014, 5.761, 5.628], [2.205, 8.684, 10.207], [8.536, 7.764, 13.046], [2.032, 4.522, 5.927], [3.822, 7.128, 11.645], [6.497, 9.413, 10.028], [0.21, 8.219, 6.133], [8.597, 2.104, 9.535], [8.786, 9.761, 6.976], [3.712, 5.376, 9.704], [6.623, 9.384, 8.401], [3.448, 2.837, 9.146], [7.683, 5.137, 8.807], [3.58, 8.672, 11.117], [4.848, 4.446, 7.529], [6.923, 8.059, 6.051], [3.56, 4.6, 5.276], [10.284, 6.283, 9.654], [5.184, 4.802, 11.898], [0.083, 6.417, 8.04], [1.641, 10.048, 9.494], [8.781, 2.547, 8.001], [7.33, 8.175, 10.664], [2.63, 4.79, 12.099], [2.226, 10.199, 13.482], [3.287, 9.724, 12.307], [0.452, 0.403, 5.873], [0.689, 3.028, 11.642], [10.4, 6.648, 6.43], [6.131, 1.59, 6.554], [8.836, 5.594, 9.776], [1.701, 6.499, 15.301], [1.228, 3.154, 5.478], [1.021, 4.624, 11.803], [7.602, 1.926, 7.113], [0.953, 1.858, 6.44], [0.885, 5.312, 10.303], [5.069, 4.354, 5.922], [9.85, 7.443, 10.769], [6.989, 0.359, 10.681], [7.194, 2.944, 11.679], [2.431, 1.623, 7.049], [10.278, 2.245, 7.494], [0.354, 1.447, 11.724], [7.956, 1.654, 10.948], [3.51, 1.493, 8.241], [5.62, 2.829, 5.602], [5.017, 1.381, 7.707], [3.046, 5.096, 18.572], [6.686, 4.484, 11.344], [8.871, 6.285, 5.943], [3.827, 5.517, 11.31], [0.857, 0.607, 10.428], [7.275, 6.494, 6.285], [2.775, 4.116, 19.858], [8.343, 7.248, 11.544], [2.263, 4.556, 7.539], [8.531, 4.134, 7.869], [7.362, 8.992, 17.182], [10.399, 9.663, 6.806], [6.222, 5.468, 5.53], [3.064, 0.186, 9.05], [1.443, 8.834, 13.913], [7.186, 9.444, 6.866], [5.007, 10.42, 17.216], [4.074, 10.266, 24.712], [0.724, 2.575, 16.296], [9.315, 6.27, 20.18], [9.311, 2.619, 22.711], [7.57, 7.826, 24.667], [7.576, 10.268, 24.715], [5.822, 3.867, 24.295], [5.466, 8.829, 20.713], [7.573, 1.208, 23.19], [5.561, 7.807, 18.968], [7.637, 1.647, 21.174], [4.072, 2.573, 24.662], [7.467, 0.396, 18.038], [4.077, 6.453, 23.189], [9.324, 0.089, 22.901], [8.906, 7.947, 19.195], [4.071, 5.016, 24.72], [7.422, 5.658, 18.54], [2.317, 2.613, 22.709], [0.577, 5.013, 24.724], [9.318, 7.867, 22.709], [5.826, 0.09, 22.897], [9.428, 4.195, 19.894], [0.43, 2.437, 19.008], [6.656, 2.197, 18.492], [2.328, 2.288, 20.427], [1.136, 8.945, 19.399], [6.302, 10.381, 19.762], [5.826, 9.118, 24.287], [5.819, 2.616, 22.706], [5.889, 2.031, 20.412], [7.572, 5.018, 24.724], [5.365, 8.58, 17.064], [0.625, 1.316, 21.112], [0.567, 2.571, 24.665], [9.32, 3.868, 24.299], [2.314, 7.776, 20.554], [5.825, 5.337, 22.905], [2.47, 1.081, 18.836], [7.573, 6.456, 23.194], [4.263, 6.715, 21.012], [9.8, 7.616, 16.082], [2.327, 9.115, 24.287], [0.577, 6.45, 23.192], [5.855, 5.823, 19.913], [7.199, 1.4, 15.925], [2.333, 7.862, 22.702], [7.566, 2.574, 24.667], [4.08, 7.824, 24.66], [9.325, 5.34, 22.912], [0.565, 0.24, 18.616], [4.073, 1.204, 23.187], [8.42, 7.225, 17.444], [0.608, 6.617, 21.051], [9.378, 0.694, 16.987], [5.667, 8.171, 14.989], [0.582, 7.821, 24.659], [3.421, 8.051, 16.464], [2.325, 5.335, 22.902], [9.324, 9.119, 24.292], [3.654, 9.297, 20.684], [4.639, 5.142, 18.2], [0.575, 10.262, 24.718], [9.421, 2.289, 20.534], [0.132, 4.036, 17.87], [2.559, 6.651, 18.863], [2.322, 0.087, 22.898], [0.572, 1.203, 23.192], [2.323, 3.866, 24.295], [4.058, 1.507, 21.051], [5.826, 7.865, 22.702], [9.067, 0.602, 19.335], [9.499, 2.055, 15.681], [10.169, 6.016, 18.172], [6.262, 6.429, 14.45], [8.88, 3.553, 16.782], [6.494, 4.055, 17.22], [1.226, 7.747, 17.306], [4.942, 9.142, 10.391], [7.582, 5.753, 11.839], [10.417, 7.259, 14.001], [7.445, 6.468, 21.063], [3.108, 0.351, 14.633], [5.816, 3.954, 20.293], [2.016, 4.565, 17.455], [4.482, 5.791, 14.924], [3.231, 7.364, 14.675], [6.993, 6.198, 16.173], [1.321, 9.988, 16.974], [4.668, 2.598, 16.18], [3.081, 0.945, 16.673], [6.628, 3.853, 14.86], [5.84, 2.14, 14.784]]}, "structure_after_r2SCAN": {"cell_angstrom": [10.5, 10.5, 30.0], "elements": "O O O O O O Si O O O O Si O Si O O O O O O Si Si O O O Si O O Si Si O O Si O O O Si Si O O O Si O Si O Si O O O O O Si Si Si O O Si Si O Si O Si O Si O O O Si O O O Si O O O Hf O O O Hf Hf Hf O O O Hf Hf O O O O O O O O O O O Hf O O Hf O Hf O Hf O O Hf Hf O O Hf O O Hf Hf Hf O O O O O Hf Hf Hf O O O O O O Hf O O O Hf Hf O O Hf Hf O O O Te O Te O Sm Sm O O Sm O O O O O Te O O O Sm O Te", "tags": "1000110101101101010001000110101111010011010010111001100011011011001000101211222212112122121222211111122121122121211221122221211112122112111222121111111111111111111111", "positions_angstrom": [[0.152, 5.11, 12.838], [0.661, 9.747, 8.251], [6.392, 0.08, 5.987], [7.056, 6.276, 7.876], [9.279, 1.212, 11.897], [6.576, 4.428, 9.712], [3.548, 4.322, 8.498], [1.148, 0.679, 13.065], [1.014, 5.761, 5.628], [2.325, 8.564, 10.096], [8.635, 7.664, 13.027], [2.032, 4.522, 5.927], [3.854, 7.052, 11.683], [6.567, 9.344, 10.036], [0.21, 8.219, 6.133], [8.626, 2.083, 9.533], [8.786, 9.761, 6.976], [3.72, 5.384, 9.693], [6.623, 9.384, 8.401], [3.448, 2.837, 9.146], [7.683, 5.137, 8.807], [3.632, 8.582, 11.108], [4.848, 4.446, 7.529], [6.923, 8.059, 6.051], [3.56, 4.6, 5.276], [10.319, 6.212, 9.651], [5.19, 4.694, 11.859], [0.083, 6.417, 8.04], [1.689, 9.945, 9.484], [8.781, 2.547, 8.001], [7.448, 8.106, 10.607], [2.634, 4.707, 12.039], [2.22, 9.991, 13.484], [3.276, 9.644, 12.266], [0.452, 0.403, 5.873], [0.83, 2.833, 11.544], [10.4, 6.648, 6.43], [6.131, 1.59, 6.554], [8.807, 5.654, 9.776], [2.019, 6.29, 15.256], [1.228, 3.154, 5.478], [1.048, 4.436, 11.726], [7.602, 1.926, 7.113], [0.953, 1.858, 6.44], [0.841, 5.114, 10.226], [5.069, 4.354, 5.922], [9.977, 7.348, 10.801], [7.065, 0.289, 10.68], [7.227, 2.883, 11.669], [2.431, 1.623, 7.049], [10.278, 2.245, 7.494], [0.418, 1.291, 11.758], [8.013, 1.596, 10.946], [3.51, 1.493, 8.241], [5.62, 2.829, 5.602], [5.017, 1.381, 7.707], [3.417, 4.631, 18.847], [6.702, 4.422, 11.331], [8.871, 6.285, 5.943], [3.849, 5.455, 11.308], [0.874, 0.363, 10.517], [7.275, 6.494, 6.285], [3.153, 3.618, 20.106], [8.422, 7.16, 11.532], [2.263, 4.556, 7.539], [8.531, 4.134, 7.869], [7.69, 8.521, 17.467], [10.399, 9.663, 6.806], [6.222, 5.468, 5.53], [3.064, 0.186, 9.05], [1.409, 8.646, 13.794], [7.186, 9.444, 6.866], [5.18, 9.868, 17.449], [4.526, 9.783, 25.028], [1.063, 2.061, 16.643], [9.73, 5.817, 20.448], [9.762, 2.137, 23.026], [8.022, 7.343, 24.982], [8.028, 9.786, 25.03], [6.273, 3.384, 24.61], [5.87, 8.224, 21.048], [8.024, 0.726, 23.505], [5.98, 7.262, 19.252], [8.096, 1.175, 21.474], [4.523, 2.09, 24.977], [8.03, -0.324, 18.606], [4.528, 5.971, 23.504], [9.775, -0.393, 23.216], [9.264, 7.502, 19.417], [4.522, 4.534, 25.036], [7.839, 5.124, 18.834], [2.768, 2.13, 23.025], [1.028, 4.53, 25.04], [9.77, 7.384, 23.024], [6.277, -0.392, 23.213], [9.873, 3.731, 20.225], [0.826, 1.944, 19.316], [7.134, 1.453, 18.744], [2.778, 1.796, 20.738], [1.568, 8.443, 19.749], [6.766, 9.8, 20.202], [6.277, 8.636, 24.602], [6.271, 2.134, 23.022], [6.344, 1.458, 20.688], [8.023, 4.535, 25.04], [5.681, 8.076, 17.33], [1.091, 0.865, 21.441], [1.018, 2.088, 24.98], [9.772, 3.385, 24.614], [2.717, 7.287, 20.868], [6.276, 4.855, 23.22], [2.888, 0.588, 19.151], [8.025, 5.974, 23.51], [4.728, 6.201, 21.326], [9.991, 6.968, 16.282], [2.778, 8.632, 24.603], [1.029, 5.968, 23.508], [6.279, 5.292, 20.19], [7.502, 1.423, 15.824], [2.784, 7.38, 23.018], [8.017, 2.092, 24.983], [4.532, 7.341, 24.976], [9.776, 4.858, 23.228], [1.056, -0.286, 18.973], [4.524, 0.722, 23.502], [8.672, 6.698, 17.714], [1.016, 6.138, 21.357], [9.566, 0.29, 17.25], [5.919, 7.837, 15.218], [1.033, 7.339, 24.974], [3.784, 7.414, 16.721], [2.776, 4.852, 23.218], [9.776, 8.637, 24.608], [4.09, 8.781, 21.02], [4.994, 4.658, 18.482], [1.026, 9.779, 25.033], [9.885, 1.824, 20.871], [0.502, 3.532, 18.177], [2.957, 6.169, 19.2], [2.773, -0.396, 23.214], [1.024, 0.72, 23.507], [2.774, 3.384, 24.61], [4.508, 1.03, 21.355], [6.277, 7.383, 23.018], [9.627, 0.019, 19.759], [9.833, 1.602, 15.955], [10.507, 5.519, 18.473], [6.592, 6.1, 14.73], [9.272, 3.133, 17.035], [6.863, 3.436, 17.551], [1.538, 7.153, 17.512], [5.023, 9.061, 10.435], [7.577, 5.69, 11.856], [10.508, 6.98, 14.056], [7.86, 5.96, 21.353], [3.088, -0.005, 14.726], [6.278, 3.358, 20.336], [2.344, 4.196, 17.714], [4.718, 5.587, 14.71], [3.576, 7.212, 14.822], [6.958, 5.923, 16.592], [1.596, 9.471, 17.265], [4.971, 2.254, 16.247], [3.373, 0.575, 16.804], [6.79, 3.836, 15.055], [6.106, 2.096, 14.771]]}, "notes_on_the_results": {"known_limit": "Where our DFT code holds a lanthanide's 4f shell in the core, it uses pslibrary's PAW files with an added f projector. That projector was set by agreement with VASP, so a repeat in VASP isn't wholly independent. "}, "run_times": ["melt and quench of 2 cells with the learned potential PET-MAD, 64 runs (166 atoms): 2,149 to 7,914 s each on 4 vCPUs (AMD EPYC, Intel Xeon).", "r²SCAN relaxation in our DFT code, 128 runs (166 atoms): 129 to 959 s each on 16 vCPUs (AMD EPYC, Intel Xeon).", "HSE06 single point in our DFT code, 4 runs (166 atoms): 522 to 1,186 s each on 16 vCPUs (AMD EPYC, Intel Xeon)."]}